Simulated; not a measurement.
{"formula": "CaBi2NiO6", "space_group": "P2_1/c", "property": "Bader charges", "method": {"name": "r²SCAN+U (U = 2.4 eV on Ni), with Bader's analysis of the density", "program": "our DFT code", "known_error": "In our tests on over 100 crystals, our DFT code's and VASP's mean charges of an element differed by 0.01 e in the median, and by about 0.3 e at most, in perchlorates, where our DFT code's match a calculation with all the electrons."}, "notes": ["A Bader charge is not an oxidation state: in a salt it's usually smaller, and in an alloy it also counts how the atoms share the space.", "Our own script averages the atoms' charges, and gives any maximum of the density on a bond between two like atoms of a non-metal or metalloid to those atoms.", "The values leave out spin–orbit coupling.", "The remaining notes are on the crystal's structure and ground state.", "In a compound of low-spin Fe, Co or Ni without moments, the gap in r²SCAN+U can be too wide as well as too narrow."], "caution": "The crystal's structure or ground state is in some doubt; see the notes after the results.", "values": {"mean_charges_e": {"Ca": 1.58, "Bi": 1.9, "Ni": 1.56, "O": -1.15}, "mean_basin_volumes_Å3": {"Ca": 11.4, "Bi": 18.2, "Ni": 6.7, "O": 12.6}}, "structure": {"cell": {"a": 5.279, "b": 6.143, "c": 9.618, "beta": 123.52}, "sites": [["Ca", "2a", 0, 0, 0], ["Bi", "4e", 0.2081, 0.0677, 0.7208], ["Ni", "2d", 0.5, 0, 0.5], ["O", "4e", 0.1804, 0.16, 0.4842], ["O", "4e", 0.2409, 0.7535, 0.428], ["O", "4e", 0.3653, 0.0644, 0.2777]], "relaxed_in": "r²SCAN+U (U = 2.4 eV on Ni)", "starting_structure": "a calculated one from the Open Quantum Materials Database"}, "ground_state": {"method": "r²SCAN+U", "program": "our DFT code", "energy_above_hull_meV_per_atom": 106, "magnetic_order": "none"}, "notes_on_the_results": {"notes": ["The remaining notes are on the crystal's structure and ground state.", "Started from a learned potential's guess instead, DFT relaxes the crystal into another form, with space group P2_1/c and 13.22 Å³ per atom, which is 4 meV per atom lower."]}, "run_times": {"this_property": ["Our DFT code, r²SCAN+U single point with Bader charges (20 atoms, 144 k-points): 19 s on 16 vCPUs (AMD EPYC)."]}}